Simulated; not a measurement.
{"series": "Dopants on 6.25% of the Se sites of wurtzite CdSe (1.1×10²¹ cm⁻³)", "what_changes": "the dopant", "about": "These values are gathered from the members' own records, and the series may have further members that aren't given here. A pair of members is compared in the methods that have both. The methods disagree on it if two put it in opposite orders, each by more than any stated margin, and it's otherwise too close to tell if one is within that margin. Signs are counted likewise. A percentage is null where the mean size is within the margin. Agreement between methods doesn't show that they're right.", "quantities": [{"quantity": "free electrons for each dopant, with holes negative", "methods_and_checks": ["Plane-wave PAW calculations in VASP 6.6.1 (our patched build) of ordered supercells with the undoped lattice, on r²SCAN's structures (with rVV10 in a layered host), with no spin–orbit coupling. Our own script unfolds their bands onto the host's."], "members": [{"member": "Cl", "HSE06": 1.0, "r²SCAN": 1.0, "TASK": 1.0, "LAK": 1.0}, {"member": "Br", "HSE06": 1.0, "r²SCAN": 1.0, "TASK": 1.0, "LAK": 1.0}, {"member": "I", "HSE06": 1.0, "r²SCAN": 1.0, "TASK": 1.0, "LAK": 1.0}], "agreement": {"margin": 0.15, "all methods": {"on_each_member's_sign": {"agree": 3, "disagree": 0}, "on_each_pair's_order": {"agree": 0, "disagree": 0, "too_close_to_tell": 3}}, "r²SCAN against HSE06": {"on_each_member's_sign": {"agree": 3, "disagree": 0}, "on_each_pair's_order": {"agree": 0, "disagree": 0, "too_close_to_tell": 3}, "mean_difference": 0.0, "mean_absolute_difference_as_percent_of_the_mean_size": 0.0, "mean_absolute_difference_in_changes_between_members_as_percent_of_their_mean_size": null}, "TASK against HSE06": {"on_each_member's_sign": {"agree": 3, "disagree": 0}, "on_each_pair's_order": {"agree": 0, "disagree": 0, "too_close_to_tell": 3}, "mean_difference": 0.0, "mean_absolute_difference_as_percent_of_the_mean_size": 0.0, "mean_absolute_difference_in_changes_between_members_as_percent_of_their_mean_size": null}, "LAK against HSE06": {"on_each_member's_sign": {"agree": 3, "disagree": 0}, "on_each_pair's_order": {"agree": 0, "disagree": 0, "too_close_to_tell": 3}, "mean_difference": 0.0, "mean_absolute_difference_as_percent_of_the_mean_size": 0.0, "mean_absolute_difference_in_changes_between_members_as_percent_of_their_mean_size": null}}}, {"quantity": "the change in the gap between the host's band edges, at the undoped lattice, in eV", "methods_and_checks": ["Plane-wave PAW calculations in VASP 6.6.1 (our patched build) of ordered supercells with the undoped lattice, on r²SCAN's structures (with rVV10 in a layered host), with no spin–orbit coupling. Our own script unfolds their bands onto the host's. None of these functionals has the carriers' dynamical screening, which narrows a real doped crystal's gap, and only the hybrid has part of their exchange. The gap's narrowing by carriers missed our check: for Si in β-Ga₂O₃ and Zn in GaAs, HSE06 gave only about 12% of that inferred from measurements, and the meta-GGAs about 5%. For 11 isovalent dopants in tetrahedral hosts and In₂O₃, HSE06's change of gap, with the lattice free, always had the measured sign, and a median error of 0.02 eV, or 18% (15 to 34% in the meta-GGAs). It missed our check on the differences between one host's dopants. The array's shape matters. For 147 dopants in two shapes of cell, scaled to one concentration, r²SCAN's change of gap differed by a median of 0.012 eV (28% of it), and for one in ten by over 0.04 eV, or more than its own size. The edges are the host's own, at Γ and at Γ, and each is the mean of any states that the dopant splits, at one k-point of the cell. Its own states, a split-off one or another valley may lie further into the gap."], "members": [{"member": "Cl", "HSE06": -0.173, "r²SCAN": -0.1, "TASK": -0.134, "LAK": -0.113}, {"member": "Br", "HSE06": -0.136, "r²SCAN": -0.064, "TASK": -0.106, "LAK": -0.065}, {"member": "I", "HSE06": -0.094, "r²SCAN": -0.01, "TASK": -0.072, "LAK": 0.001}], "agreement": {"margin": 0.01, "all methods": {"on_each_member's_sign": {"agree": 2, "disagree": 0, "too_close_to_tell": 1}, "on_each_pair's_order": {"agree": 3, "disagree": 0}}, "r²SCAN against HSE06": {"on_each_member's_sign": {"agree": 2, "disagree": 0, "too_close_to_tell": 1}, "on_each_pair's_order": {"agree": 3, "disagree": 0}, "mean_difference": 0.0763, "mean_absolute_difference_as_percent_of_the_mean_size": 56.8, "mean_absolute_difference_in_changes_between_members_as_percent_of_their_mean_size": 15.2}, "TASK against HSE06": {"on_each_member's_sign": {"agree": 3, "disagree": 0}, "on_each_pair's_order": {"agree": 3, "disagree": 0}, "mean_difference": 0.0303, "mean_absolute_difference_as_percent_of_the_mean_size": 22.6, "mean_absolute_difference_in_changes_between_members_as_percent_of_their_mean_size": 21.5}, "LAK against HSE06": {"on_each_member's_sign": {"agree": 2, "disagree": 0, "too_close_to_tell": 1}, "on_each_pair's_order": {"agree": 3, "disagree": 0}, "mean_difference": 0.0753, "mean_absolute_difference_as_percent_of_the_mean_size": 56.1, "mean_absolute_difference_in_changes_between_members_as_percent_of_their_mean_size": 44.3}}}, {"quantity": "the change in the gap once the lattice is free, in eV", "methods_and_checks": ["Plane-wave PAW calculations in VASP 6.6.1 (our patched build) of ordered supercells with the undoped lattice, on r²SCAN's structures (with rVV10 in a layered host), with no spin–orbit coupling. Our own script unfolds their bands onto the host's. None of these functionals has the carriers' dynamical screening, which narrows a real doped crystal's gap, and only the hybrid has part of their exchange. The gap's narrowing by carriers missed our check: for Si in β-Ga₂O₃ and Zn in GaAs, HSE06 gave only about 12% of that inferred from measurements, and the meta-GGAs about 5%. For 11 isovalent dopants in tetrahedral hosts and In₂O₃, HSE06's change of gap, with the lattice free, always had the measured sign, and a median error of 0.02 eV, or 18% (15 to 34% in the meta-GGAs). It missed our check on the differences between one host's dopants. The array's shape matters. For 147 dopants in two shapes of cell, scaled to one concentration, r²SCAN's change of gap differed by a median of 0.012 eV (28% of it), and for one in ten by over 0.04 eV, or more than its own size. The edges are the host's own, at Γ and at Γ, and each is the mean of any states that the dopant splits, at one k-point of the cell. Its own states, a split-off one or another valley may lie further into the gap. To that is added the undoped host's change of gap, in r²SCAN, under the strain that would free the doped cell."], "members": [{"member": "Cl", "HSE06": -0.201, "r²SCAN": -0.128, "TASK": -0.162, "LAK": -0.141}, {"member": "Br", "HSE06": -0.184, "r²SCAN": -0.111, "TASK": -0.154, "LAK": -0.112}, {"member": "I", "HSE06": -0.167, "r²SCAN": -0.084, "TASK": -0.146, "LAK": -0.072}], "agreement": {"margin": 0.01, "all methods": {"on_each_member's_sign": {"agree": 3, "disagree": 0}, "on_each_pair's_order": {"agree": 1, "disagree": 0, "too_close_to_tell": 2}}, "r²SCAN against HSE06": {"on_each_member's_sign": {"agree": 3, "disagree": 0}, "on_each_pair's_order": {"agree": 3, "disagree": 0}, "mean_difference": 0.0763, "mean_absolute_difference_as_percent_of_the_mean_size": 41.5, "mean_absolute_difference_in_changes_between_members_as_percent_of_their_mean_size": 29.4}, "TASK against HSE06": {"on_each_member's_sign": {"agree": 3, "disagree": 0}, "on_each_pair's_order": {"agree": 1, "disagree": 0, "too_close_to_tell": 2}, "mean_difference": 0.03, "mean_absolute_difference_as_percent_of_the_mean_size": 16.3, "mean_absolute_difference_in_changes_between_members_as_percent_of_their_mean_size": 52.9}, "LAK against HSE06": {"on_each_member's_sign": {"agree": 3, "disagree": 0}, "on_each_pair's_order": {"agree": 3, "disagree": 0}, "mean_difference": 0.0757, "mean_absolute_difference_as_percent_of_the_mean_size": 41.1, "mean_absolute_difference_in_changes_between_members_as_percent_of_their_mean_size": 102.9}}}, {"quantity": "the Fermi level's depth into the conduction band, in eV", "methods_and_checks": ["Plane-wave PAW calculations in VASP 6.6.1 (our patched build) of ordered supercells with the undoped lattice, on r²SCAN's structures (with rVV10 in a layered host), with no spin–orbit coupling. Our own script unfolds their bands onto the host's. The rise of the absorption edge, or of the Fermi level over the valence edge, missed our check: for 10 donors in oxides and GaN, HSE06's was always above the measured one, by a median of 0.24 eV, or 82%, and the meta-GGAs' by 0.23 to 0.29 eV. It had the right order in 39 of the 41 pairs of one lab's samples that differ by over 0.05 eV. Between two shapes of cell, for 120 donors and acceptors in r²SCAN, the dopant's effect on the Fermi level differed by a median of 0.006 eV (2% of its depth), and for one in ten by over 0.04 eV (9%). Its effect on the mass differed by under 4% of the mass for nine in ten."], "members": [{"member": "Cl", "HSE06": 1.495, "r²SCAN": 1.416, "TASK": 1.278, "LAK": 1.332}, {"member": "Br", "HSE06": 1.537, "r²SCAN": 1.456, "TASK": 1.317, "LAK": 1.374}, {"member": "I", "HSE06": 1.552, "r²SCAN": 1.471, "TASK": 1.336, "LAK": 1.39}], "agreement": {"margin": 0.03, "all methods": {"on_each_member's_sign": {"agree": 3, "disagree": 0}, "on_each_pair's_order": {"agree": 2, "disagree": 0, "too_close_to_tell": 1}}, "r²SCAN against HSE06": {"on_each_member's_sign": {"agree": 3, "disagree": 0}, "on_each_pair's_order": {"agree": 2, "disagree": 0, "too_close_to_tell": 1}, "mean_difference": -0.0803, "mean_absolute_difference_as_percent_of_the_mean_size": 5.3, "mean_absolute_difference_in_changes_between_members_as_percent_of_their_mean_size": 3.5}, "TASK against HSE06": {"on_each_member's_sign": {"agree": 3, "disagree": 0}, "on_each_pair's_order": {"agree": 2, "disagree": 0, "too_close_to_tell": 1}, "mean_difference": -0.218, "mean_absolute_difference_as_percent_of_the_mean_size": 14.2, "mean_absolute_difference_in_changes_between_members_as_percent_of_their_mean_size": 7.0}, "LAK against HSE06": {"on_each_member's_sign": {"agree": 3, "disagree": 0}, "on_each_pair's_order": {"agree": 2, "disagree": 0, "too_close_to_tell": 1}, "mean_difference": -0.163, "mean_absolute_difference_as_percent_of_the_mean_size": 10.6, "mean_absolute_difference_in_changes_between_members_as_percent_of_their_mean_size": 1.8}}}, {"quantity": "the electrons' optical mass, in free electron masses", "methods_and_checks": ["Plane-wave PAW calculations in VASP 6.6.1 (our patched build) of ordered supercells with the undoped lattice, on r²SCAN's structures (with rVV10 in a layered host), with no spin–orbit coupling. Our own script unfolds their bands onto the host's. The masses missed our check against measured plasma energies: for 10 pairs of host and dopant, HSE06's median error was 32%, and the meta-GGAs' 19 to 34%. In HSE06, Mo in In₂O₃ got no mass, and counts as a miss. P in Ge was within 1%, Sn in In₂O₃ about 10% too light, C in GaAs 45% too heavy, and Nb in SrTiO₃ 65% too light. Two labs' masses for Al in ZnO themselves differ by a factor of 1.8. Between two shapes of cell, for 120 donors and acceptors in r²SCAN, the dopant's effect on the Fermi level differed by a median of 0.006 eV (2% of its depth), and for one in ten by over 0.04 eV (9%). Its effect on the mass differed by under 4% of the mass for nine in ten."], "members": [{"member": "Cl", "HSE06": 0.44, "r²SCAN": 0.478, "TASK": 0.486, "LAK": 0.478}, {"member": "Br", "HSE06": 0.438, "r²SCAN": 0.476, "TASK": 0.48, "LAK": 0.478}, {"member": "I", "HSE06": 0.437, "r²SCAN": 0.474, "TASK": 0.474, "LAK": 0.478}], "agreement": {"margin": 0.04, "all methods": {"on_each_member's_sign": {"agree": 3, "disagree": 0}, "on_each_pair's_order": {"agree": 0, "disagree": 0, "too_close_to_tell": 3}}, "r²SCAN against HSE06": {"on_each_member's_sign": {"agree": 3, "disagree": 0}, "on_each_pair's_order": {"agree": 0, "disagree": 0, "too_close_to_tell": 3}, "mean_difference": 0.0377, "mean_absolute_difference_as_percent_of_the_mean_size": 8.6, "mean_absolute_difference_in_changes_between_members_as_percent_of_their_mean_size": null}, "TASK against HSE06": {"on_each_member's_sign": {"agree": 3, "disagree": 0}, "on_each_pair's_order": {"agree": 0, "disagree": 0, "too_close_to_tell": 3}, "mean_difference": 0.0417, "mean_absolute_difference_as_percent_of_the_mean_size": 9.5, "mean_absolute_difference_in_changes_between_members_as_percent_of_their_mean_size": null}, "LAK against HSE06": {"on_each_member's_sign": {"agree": 3, "disagree": 0}, "on_each_pair's_order": {"agree": 0, "disagree": 0, "too_close_to_tell": 3}, "mean_difference": 0.0397, "mean_absolute_difference_as_percent_of_the_mean_size": 9.0, "mean_absolute_difference_in_changes_between_members_as_percent_of_their_mean_size": null}}}, {"quantity": "the electrons' optical mass over that of the undoped host's rigid bands with as many, less one, in %", "methods_and_checks": ["Plane-wave PAW calculations in VASP 6.6.1 (our patched build) of ordered supercells with the undoped lattice, on r²SCAN's structures (with rVV10 in a layered host), with no spin–orbit coupling. Our own script unfolds their bands onto the host's. Between two shapes of cell, for 120 donors and acceptors in r²SCAN, the dopant's effect on the Fermi level differed by a median of 0.006 eV (2% of its depth), and for one in ten by over 0.04 eV (9%). Its effect on the mass differed by under 4% of the mass for nine in ten."], "members": [{"member": "Cl", "HSE06": -1.0, "r²SCAN": 2.0, "TASK": 3.0, "LAK": 2.0}, {"member": "Br", "HSE06": -1.0, "r²SCAN": 1.0, "TASK": 2.0, "LAK": 2.0}, {"member": "I", "HSE06": -1.0, "r²SCAN": 1.0, "TASK": 0.0, "LAK": 2.0}], "agreement": {"margin": 8.0, "all methods": {"on_each_member's_sign": {"agree": 0, "disagree": 0, "too_close_to_tell": 3}, "on_each_pair's_order": {"agree": 0, "disagree": 0, "too_close_to_tell": 3}}, "r²SCAN against HSE06": {"on_each_member's_sign": {"agree": 0, "disagree": 0, "too_close_to_tell": 3}, "on_each_pair's_order": {"agree": 0, "disagree": 0, "too_close_to_tell": 3}, "mean_difference": 2.33, "mean_absolute_difference_as_percent_of_the_mean_size": null, "mean_absolute_difference_in_changes_between_members_as_percent_of_their_mean_size": null}, "TASK against HSE06": {"on_each_member's_sign": {"agree": 0, "disagree": 0, "too_close_to_tell": 3}, "on_each_pair's_order": {"agree": 0, "disagree": 0, "too_close_to_tell": 3}, "mean_difference": 2.67, "mean_absolute_difference_as_percent_of_the_mean_size": null, "mean_absolute_difference_in_changes_between_members_as_percent_of_their_mean_size": null}, "LAK against HSE06": {"on_each_member's_sign": {"agree": 0, "disagree": 0, "too_close_to_tell": 3}, "on_each_pair's_order": {"agree": 0, "disagree": 0, "too_close_to_tell": 3}, "mean_difference": 3.0, "mean_absolute_difference_as_percent_of_the_mean_size": null, "mean_absolute_difference_in_changes_between_members_as_percent_of_their_mean_size": null}}}, {"quantity": "the rise of the vertical absorption edge with electrons, at the undoped lattice, in eV", "methods_and_checks": ["Plane-wave PAW calculations in VASP 6.6.1 (our patched build) of ordered supercells with the undoped lattice, on r²SCAN's structures (with rVV10 in a layered host), with no spin–orbit coupling. Our own script unfolds their bands onto the host's. None of these functionals has the carriers' dynamical screening, which narrows a real doped crystal's gap, and only the hybrid has part of their exchange. The rise of the absorption edge, or of the Fermi level over the valence edge, missed our check: for 10 donors in oxides and GaN, HSE06's was always above the measured one, by a median of 0.24 eV, or 82%, and the meta-GGAs' by 0.23 to 0.29 eV. It had the right order in 39 of the 41 pairs of one lab's samples that differ by over 0.05 eV."], "members": [{"member": "Cl", "HSE06": 1.393, "r²SCAN": 1.372, "TASK": 1.196, "LAK": 1.3}, {"member": "Br", "HSE06": 1.472, "r²SCAN": 1.448, "TASK": 1.263, "LAK": 1.39}, {"member": "I", "HSE06": 1.529, "r²SCAN": 1.517, "TASK": 1.315, "LAK": 1.472}], "agreement": {"margin": 0.03, "all methods": {"on_each_member's_sign": {"agree": 3, "disagree": 0}, "on_each_pair's_order": {"agree": 3, "disagree": 0}}, "r²SCAN against HSE06": {"on_each_member's_sign": {"agree": 3, "disagree": 0}, "on_each_pair's_order": {"agree": 3, "disagree": 0}, "mean_difference": -0.019, "mean_absolute_difference_as_percent_of_the_mean_size": 1.3, "mean_absolute_difference_in_changes_between_members_as_percent_of_their_mean_size": 8.8}, "TASK against HSE06": {"on_each_member's_sign": {"agree": 3, "disagree": 0}, "on_each_pair's_order": {"agree": 3, "disagree": 0}, "mean_difference": -0.207, "mean_absolute_difference_as_percent_of_the_mean_size": 14.1, "mean_absolute_difference_in_changes_between_members_as_percent_of_their_mean_size": 12.5}, "LAK against HSE06": {"on_each_member's_sign": {"agree": 3, "disagree": 0}, "on_each_pair's_order": {"agree": 3, "disagree": 0}, "mean_difference": -0.0773, "mean_absolute_difference_as_percent_of_the_mean_size": 5.3, "mean_absolute_difference_in_changes_between_members_as_percent_of_their_mean_size": 26.5}}}, {"quantity": "the lattice's mean linear strain over the dopants' density, in Å³", "methods_and_checks": ["r²SCAN in VASP 6.6.1 (our patched build): the stress of an ordered supercell, relaxed at the undoped lattice, over the host's stiffness. Against measured lattices, for 17 dopants in Si, Ge, diamond, GaAs, GaSb and two oxides, the median error in the strain over the dopants' density was 0.25 Å³, or 9%, with every sign right, which passed our check. In those oxides, Nb's in SrTiO₃ was 1% too large, and Sn's in In₂O₃ 37% too small. It has no layered host."], "members": [{"member": "Cl", "r²SCAN": 3.33}, {"member": "Br", "r²SCAN": 5.52}, {"member": "I", "r²SCAN": 8.5}]}, {"quantity": "the scattering potential for electrons, in eV Å³", "methods_and_checks": ["Plane-wave PAW calculations in VASP 6.6.1 (our patched build) of ordered supercells with the undoped lattice, on r²SCAN's structures (with rVV10 in a layered host), with no spin–orbit coupling. Our own script unfolds their bands onto the host's. The array folds host states near the conduction edge onto each other, and the dopant's self-consistent potential mixes them. The scattering potential is the root-mean-square matrix element between those that first become nearly level, about 0.98 eV from the edge and 0.45 Å⁻¹ apart, times the cell's volume. Where a second band is nearly level at the same wavevector, the mean includes the element with it too, which may be zero by symmetry. In the Born approximation the rate of scattering between them goes as its square. It isn't a mobility, and says nothing of scattering between other states. It's left out where the dopant mixes them strongly with further levels. It hasn't been checked against measurements."], "members": [{"member": "Cl", "HSE06": 61.0, "r²SCAN": 54.0, "TASK": 67.0, "LAK": 79.0}, {"member": "Br", "HSE06": 37.0, "r²SCAN": 33.0, "TASK": 50.0, "LAK": 52.0}, {"member": "I", "HSE06": 16.0, "r²SCAN": 9.0, "TASK": 36.0, "LAK": 20.0}], "agreement": {"margin": 10.0, "all methods": {"on_each_member's_sign": {"agree": 2, "disagree": 0, "too_close_to_tell": 1}, "on_each_pair's_order": {"agree": 3, "disagree": 0}}, "r²SCAN against HSE06": {"on_each_member's_sign": {"agree": 2, "disagree": 0, "too_close_to_tell": 1}, "on_each_pair's_order": {"agree": 3, "disagree": 0}, "mean_difference": -6.0, "mean_absolute_difference_as_percent_of_the_mean_size": 15.8, "mean_absolute_difference_in_changes_between_members_as_percent_of_their_mean_size": 6.7}, "TASK against HSE06": {"on_each_member's_sign": {"agree": 3, "disagree": 0}, "on_each_pair's_order": {"agree": 3, "disagree": 0}, "mean_difference": 13.0, "mean_absolute_difference_as_percent_of_the_mean_size": 34.2, "mean_absolute_difference_in_changes_between_members_as_percent_of_their_mean_size": 31.1}, "LAK against HSE06": {"on_each_member's_sign": {"agree": 3, "disagree": 0}, "on_each_pair's_order": {"agree": 3, "disagree": 0}, "mean_difference": 12.3, "mean_absolute_difference_as_percent_of_the_mean_size": 32.5, "mean_absolute_difference_in_changes_between_members_as_percent_of_their_mean_size": 31.1}}}]}